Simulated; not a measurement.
{"formula": "SrAl2Se4", "space_group": "Cccm", "property": "point defect", "of": {"defect": "N on Se's site", "site": ["Se", "8l", 0.2365, 0.9167, 0]}, "method": {"name": "HSE06 supercell at one k-point, with the atoms held where r²SCAN+rVV10 left them after a search in PBEsol, and corrected for its size", "program": "VASP 6.6.1, with our DFT code for the band gap and the permittivities, and pydefect 0.10.1 for the correction"}, "notes": ["Charges from +3 to −1 were calculated, in a supercell of 56 atoms whose images lie 12.4 Å apart. There, at one mean-value k-point, away from Γ, VASP relaxed 17 defect structures with PBEsol, and then, with r²SCAN+rVV10, the best at each charge that the defect held. A relaxation stops, often at its first step in the second functional, once it is predicted to gain under 4 meV more in the first or 8 meV in the second, and that gain is counted. One that runs out of steps may have up to 50 meV left. The size correction (after Kumagai and Oba) uses a static permittivity of 7.9 to 9.6 by axis. Of two sites it is on the one that is lowest at a charge of −1, by 0.16 eV in PBEsol. Its other charges were started only there, and on another site its levels may differ.", "Only the nearest neighbours are listed, so longer bonds may be left out.", "The remaining notes are on the crystal's structure and ground state.", "The gap in r²SCAN+rVV10 is typically 20 to 30% too narrow, by our tests."], "caution": "Some of these results are doubtful; see the notes after them.", "values": {"host_band_gap_eV": 4.1, "stable_charges": [1, -1], "further_charges_may_be_stable": true, "transition_levels": [{"charges": "+1/-1", "above_valence_band_eV": 0.82, "below_conduction_band_eV": 3.28}]}, "structure": {"cell": {"a": 6.204, "b": 10.927, "c": 10.959}, "sites": [["Sr", "4a", 0, 0, 0.25], ["Al", "8l", 0.001, 0.2591, 0], ["Se", "8k", 0.25, 0.25, 0.1672], ["Se", "8l", 0.2365, 0.9167, 0]], "relaxed_in": "r²SCAN+rVV10", "starting_structure": "a calculated one from the Materials Project"}, "ground_state": {"method": "r²SCAN+rVV10", "program": "our DFT code", "energy_above_hull_meV_per_atom": 0, "magnetic_order": "none"}, "notes_on_the_results": {"notes": ["VASP then ran HSE06 on four of the defect's structures and on the perfect cell, with the atoms held. Those are the states that were stable in r²SCAN or might become so, and the hybrid hasn't tested any other charge. The valence-band top is the perfect cell's highest level, moved by r²SCAN's step from its k-point to the true top, and the gap of 4.1 eV is HSE06's by our DFT code.", "As the Fermi level rises through the gap, the defect's charge goes from +1 to −1. (+1/−1) lies 0.82 eV above the valence-band top and 3.28 eV below the conduction-band bottom. It takes more than one electron at once, but there the charge 0 lies 0.01 eV higher, so near that a negative U isn't shown.", "Counting from the valence-band top, the study from r²SCAN+rVV10's energies, in the same gap, has (+1/0) at 0.62 eV; (0/−1) at 0.85 eV.", "At a charge of −1, it has 2 Al at 1.83 Å and 2 Sr at 2.62 Å, where Se had 2 Al at 2.38 to 2.42 Å and 2 Sr at 3.24 Å, and lies 0.5 Å off the site, and 2 Sr atoms have moved 0.7 Å towards the defect's site. At a charge of +1, it has 2 Al at 1.77 to 1.79 Å and 1 Se at 2.07 Å, where Se had 2 Al at 2.38 to 2.42 Å and 2 Sr at 3.24 Å (of which 2 Sr are now 4.01 to 4.08 Å away), and lies 1.5 Å off the site.", "HSE06 often makes so wide a gap too narrow, by a few tenths of an eV or, in the widest, by over 2 eV, so levels may lie further from one edge or both than is given, and one just inside the true gap may be missed."], "on_the_method": {"known_error": "Only two deep acceptors' levels were checked, which were 0.06 and 0.13 eV deeper than measured."}}, "run_times": {"this_property": ["Our DFT code, r²SCAN single point, 2 runs (14 atoms): 10 s (32 k-points) and 17 s (108 k-points) on 4 vCPUs (AMD EPYC).", "Our DFT code, r²SCAN single point with band energies (14 atoms, 32 k-points, bands at 57 k-points): 11 s on 16 vCPUs (AMD EPYC).", "Our DFT code, r²SCAN single point with band energies (14 atoms, 32 k-points, bands at 26 k-points): 15 s on 4 vCPUs (AMD EPYC).", "Our DFT code, HSE06 single point with band energies (14 atoms, 18 k-points, bands at 5 k-points): 47 s on 16 vCPUs (AMD EPYC).", "Our DFT code, r²SCAN single point with band energies (14 atoms, 75 k-points, bands at 4 k-points): 9 s on 4 vCPUs (AMD EPYC).", "Our DFT code, r²SCAN DFPT Γ-point phonons, permittivity and Born charges with their ground state (14 atoms, 32 k-points, further k-points of its own for the field's response): 22 s on 16 vCPUs (AMD EPYC).", "pydefect, finite-size charge corrections, 21 runs: 2 to 3 s each on 4 vCPUs (AMD EPYC), summing to 45 s.", "Its runs, timed or not, include those on the perfect crystal, and the semilocal search for the defect's structures."]}}